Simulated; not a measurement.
{"formula": "NaTl2Rh3O8", "space_group": "R3m", "property": "orbital make-up of the electronic states", "method": {"name": "r²SCAN, with Löwdin's projections of the states", "program": "our DFT code", "known_error": "In our tests on 61 crystals, our DFT code and VASP agreed within 0.05 eV on a centre and 1 point on a share nine times in ten, but another choice of orbitals often changes a share by 10 to 60% of itself, and typically moves a centre by 0.1 eV, or by 0.3 for an early metal's d and 0.7 for a metal's p."}, "notes": ["Our DFT code projects the states on free atoms' orbitals, made orthogonal by Löwdin's method, and our own script averages over energy, so counts and shares are approximate.", "A shell's centre is the mean energy of the middle 80% of its filled states, over all its element's atoms, and its marks are the means around their 10% and 90% points. Its count includes its share of the bonds, so a formally empty shell has one too.", "What a shell has below the lowest energy that is counted, as in the 2s bands of N, O and F, is left out, so its count can be short.", "Energies are from the Fermi level, and states are counted down to −12 eV, or −17 for Tl 6s. A shell may have gaps between its marks, so its centre is a mean and needn't be a level. Weight in a distant band can pull a mark far out, and the centre too.", "Densities of states are of both spins, and are converged to about 5%, except beside narrow peaks and in dips. Those at the Fermi level are averaged over about 0.1 eV, so beside a steep edge they take in its tail.", "The rest of the states lies in shells that aren't named, such as most elements' outer s, or in no orbital, as between the atoms. Most metals' empty p shells aren't projected on, so their neighbours' counts and shares take in part of that weight.", "These states are calculated without spin–orbit coupling, which would split Tl 6p."], "caution": "The crystal's structure or ground state is in some doubt; see the notes after the results.", "structure": {"cell": {"a": 6.234, "c": 16.488}, "sites": [["Na", "3a", 0, 0, 0], ["Tl", "3a", 0, 0, 0.2517], ["Tl", "3a", 0, 0, 0.6282], ["Rh", "9b", 0.1697, 0.8303, 0.4587], ["O", "3a", 0, 0, 0.3989], ["O", "3a", 0, 0, 0.8547], ["O", "9b", 0.1495, 0.8505, 0.7272], ["O", "9b", 0.1866, 0.8134, 0.1927]], "relaxed_in": "r²SCAN", "starting_structure": "a calculated one from the Alexandria database"}, "values": {"filled_shells": {"Tl 6s": {"electrons_per_atom": 1.1, "centre_eV": -5.18, "lower_mark_eV": -7.5, "upper_mark_eV": -0.9}, "Tl 6p": {"electrons_per_atom": 0.7, "centre_eV": -4.43, "lower_mark_eV": -6.7, "upper_mark_eV": -1.0}, "Rh 4d": {"electrons_per_atom": 7.2, "centre_eV": -2.49, "lower_mark_eV": -6.1, "upper_mark_eV": -0.4}, "O 2p": {"electrons_per_atom": 4.9, "centre_eV": -4.13, "lower_mark_eV": -6.5, "upper_mark_eV": -1.3}}, "states_at_the_fermi_level_per_eV_per_atom": 0.088, "mean_states_per_eV_per_atom_in_ranges_from_the_fermi_level": {"−1.5 to 0 eV": 0.85, "−0.3 to 0 eV": 0.43, "0 to 0.3 eV": 0.13, "0 to 1.5 eV": 0.095}, "shares_at_the_fermi_level_percent": {"Rh 4d": 56, "O 2p": 32, "Tl 6s": 5, "Tl 6p": 3, "the rest": 3}, "states_at_the_fermi_level_per_eV_per_atom_of_its_element": {"Tl 6s": 0.03, "Tl 6p": 0.018, "Rh 4d": 0.23, "O 2p": 0.05}}, "ground_state": {"method": "r²SCAN", "program": "our DFT code", "energy_above_hull_meV_per_atom": 44, "magnetic_order": "none"}, "notes_on_the_results": {"notes": ["Within 1.5 eV of the Fermi level the density of states, per eV and atom and averaged over about 0.1 eV, is highest (1.32) at −0.55 eV. It stays above half of that from −1.13 to −0.28 eV. Unaveraged, it is under 0.002, as in a gap or a very light band, from about +0.78 to +1.67 eV.", "The remaining notes are on the crystal's structure and ground state.", "The ground state's bands, in r²SCAN, touch or overlap only slightly, and that functional can close a real gap.", "Spin–orbit coupling takes the ground state's density of states at the Fermi level from 0.09 to 0.06 per eV per atom."]}, "run_times": {"this_property": ["Our DFT code, r²SCAN single point with density of states (14 atoms, 7×7×7 k-mesh, 13×13×13 k-mesh for the density of states): 61 s on 16 vCPUs (Intel Xeon)."]}}